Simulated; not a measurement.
{"formula": "La3FeO6", "space_group": "Cmc2_1", "property": "lattice thermal conductivity", "of": {"temperature_K": 300}, "method": {"name": "the phonons' Boltzmann equation with three-phonon, four-phonon and isotope scattering but none by spins, and wave-like tunnelling between branches, on forces from r²SCAN+U", "program": "The DFT code, phono3py 4.13 and FourPhonon 1.3, with our own scripts for the force constants", "known_error": "In our test of r²SCAN near 300 K on 44 crystals that are bonded in three dimensions, it lay typically 13% above single crystals' measured values and 50% above polycrystals', and one in ten was off by a factor of 2. None of those was a metal or a magnet, or held hydrogen."}, "notes": ["The crystal is taken as perfectly ordered, and any mixing of its elements on one kind of site, as in a solid solution, would usually lower the conductivity, and greatly if their masses differ widely.", "The conductivity is a mean over directions, for the perfect lattice as it is at 0 K, whether or not that survives to this temperature.", "The force constants were fitted to the forces in 70 randomly displaced supercells, with Born charges found by perturbation theory with PBEsol+U, on the crystal as relaxed in that, with a U of 3.5 eV on Fe.", "The forces are those of the ferromagnetic state that was calculated, at 0 K. Heat that the spins carry is left out, and so is their scattering of phonons. That scattering would lower the lattice's part, above all where the spins are disordered. In our test at 300 K, MnF₂, MnO and MnTe, and NiO and Fe₂O₃ with a U, came out at 0.7 to 1.4 times their measured conductivities, but Cr₂O₃ at 3.4 times.", "The strongest bonds set the cubic forces' share, which says little of a loosely held atom.", "The carriers' medians are weighted by the heat that each mode carries, and that of the free path needn't be the product of the other two. These medians follow whichever modes still carry the heat, so more scattering can raise them.", "Branches are counted from the lowest at each wavevector.", "The phonons' mesh has 270 wavevectors, and a listed mode's share of the heat is that of all its equivalent wavevectors together. The modes nearest Γ also stand for the longer waves that the mesh misses, so their shares, and those of the lowest frequencies, depend on the mesh.", "Tunnelling between branches is in the conductivity, and is left out of the shares of the heat and of the medians.", "The grains' walls are taken to scatter every phonon. The values by axis within one grain have the bulk crystal's tunnelling.", "An element's sites are numbered in the order in which the structure lists them.", "The heat capacity and the diffusivity too are the vibrations' alone.", "Wavevectors q are in the reciprocal axes of the conventional cell. After ≡ comes the shortest equivalent one.", "The remaining notes are on the crystal's structure and ground state.", "In our tests on oxides, the gap in r²SCAN with a U missed measured ones by 0.5 eV on average, and was about as often too wide as too narrow.", "r²SCAN+U can choose the wrong magnetic order, or give one to a crystal that really has none."], "values": {"conductivity_W_per_m_K": 3.1, "conductivity_by_axis_W_per_m_K": {"a": 2.9, "b": 2.5, "c": 4.0}, "isotopically_pure_conductivity_W_per_m_K": 3.1, "conductivity_in_100_nm_grains_W_per_m_K": 2.2, "conductivity_by_axis_within_one_100_nm_grain_W_per_m_K": {"a": 2.0, "b": 1.8, "c": 2.6}, "frequency_below_which_heat_is_carried_in_100_nm_grains_cm-1": {"50%": 56, "90%": 190}, "percent_of_heat_by_the_lowest_three_branches_in_100_nm_grains": 64, "lattice_thermal_diffusivity_mm2_per_s": 1.4, "isochoric_heat_capacity_MJ_per_m3_K": 2.18, "heat_carriers": {"median_free_path_nm": 46, "median_speed_km_per_s": 2.6, "median_lifetime_ps": 12, "percent_of_heat_capacity_that_carries_half_the_heat": 0.46}, "frequency_below_which_heat_is_carried_cm-1": {"50%": 45, "90%": 137}, "percent_of_heat_by_frequency_cm-1": {"0 to 25": 10, "25 to 50": 44, "50 to 75": 22, "75 to 100": 8, "100 to 125": 4, "125 to 150": 3, "150 to 175": 1, "175 to 200": 1, "200 to 225": 1, "225 to 250": 0, "over 250": 5}, "percent_of_heat_by_branch": {"1": 19, "2": 33, "3": 24, "4": 5, "5": 2, "6": 1, "7 to 60": 17}, "modes_that_carry_the_most_heat": [{"branch": 3, "at": "q = (0, 0, 1/9)", "equivalent_wavevectors": 2, "frequency_cm-1": 40, "speed_km_per_s": 6.1, "lifetime_ps": 38, "percent_of_heat": 7.1}, {"branch": 2, "at": "q = (1/5, 0, 1/9)", "equivalent_wavevectors": 4, "frequency_cm-1": 30, "speed_km_per_s": 3.0, "lifetime_ps": 47, "percent_of_heat": 4.2}, {"branch": 3, "at": "q = (1/5, 0, 0)", "equivalent_wavevectors": 2, "frequency_cm-1": 39, "speed_km_per_s": 5.5, "lifetime_ps": 22, "percent_of_heat": 3.8}, {"branch": 2, "at": "q = (1/5, 1/3, 0)", "equivalent_wavevectors": 4, "frequency_cm-1": 35, "speed_km_per_s": 2.9, "lifetime_ps": 34, "percent_of_heat": 3.6}, {"branch": 3, "at": "q = (1/5, 0, 1/9)", "equivalent_wavevectors": 4, "frequency_cm-1": 53, "speed_km_per_s": 5.2, "lifetime_ps": 12, "percent_of_heat": 3.3}, {"branch": 2, "at": "q = (0, 0, 1/9)", "equivalent_wavevectors": 2, "frequency_cm-1": 19, "speed_km_per_s": 2.8, "lifetime_ps": 80, "percent_of_heat": 3.2}, {"branch": 2, "at": "q = (0, 1/3, 1/9)", "equivalent_wavevectors": 4, "frequency_cm-1": 35, "speed_km_per_s": 3.0, "lifetime_ps": 26, "percent_of_heat": 2.8}, {"branch": 2, "at": "q = (1/5, 1/3, 1/9)", "equivalent_wavevectors": 8, "frequency_cm-1": 39, "speed_km_per_s": 2.6, "lifetime_ps": 19, "percent_of_heat": 2.8}], "heat_capacity_weighted_anharmonic_linewidth_percent_of_frequency": 2.6, "cubic_forces_at_classical_thermal_displacements_percent_of_harmonic": 17, "four_phonon_percent_of_heat_carrying_phonons_scattering": 6, "tunnelling_percent_of_conductivity": 12}, "structure": {"cell": {"a": 9.403, "b": 11.831, "c": 5.713}, "sites": [["La", "4a", 0, 0.1053, 0], ["La", "8b", 0.1937, 0.393, 0.0375], ["Fe", "4a", 0, 0.3083, 0.573], ["O", "4a", 0, 0.2855, 0.2449], ["O", "4a", 0, 0.455, 0.7059], ["O", "8b", 0.1521, 0.2397, 0.7397], ["O", "8b", 0.1594, 0.0116, 0.2713]], "relaxed_in": "r²SCAN+U (U = 2.5 eV on Fe)", "starting_structure": "a calculated one from the Materials Project"}, "ground_state": {"method": "r²SCAN+U", "program": "dft", "energy_above_hull_meV_per_atom": 10, "magnetic_order": "ferromagnetic"}, "notes_on_the_results": {"notes": ["The conductivity would be 6% higher without four-phonon scattering, and unchanged in the relaxation-time approximation.", "Our own correction for the longest sound waves, which phono3py's mesh samples poorly, gives 17% of the conductivity.", "Tunnelling isn't calculated again for the mean values without four-phonon scattering, with one isotope of each element and in grains, but is held at 0.38 W/(m K).", "By the fitted force constants, the lowest optical mode at Γ is 67 cm⁻¹, with 85% of its kinetic energy on La (65% on La2 and 20% on La1); and the lowest mode of the waves that double the cell, at the zone-boundary point q = (1, 0, 0) ≡ (0, 1, 0), is 49 cm⁻¹, with 82% of its kinetic energy on La (80% on La2).", "A separate calculation of its harmonic spectrum, by frozen waves, found no imaginary mode at its own wavevectors."]}, "run_times": {"this_property": ["Drawing of randomly displaced supercells: 2 s on 4 vCPUs (Intel Xeon).", "r²SCAN+U single point, 74 runs (spin-polarised): from 16 s (80 atoms, 2 k-points) to 1.8 min (100 atoms, 2×2×2 k-mesh) on 16 vCPUs (AMD EPYC), summing to 46 min.", "PBEsol+U single point, 2 runs (20 atoms, spin-polarised): 24 s (32 k-points) and 59 s (120 k-points) on 4 vCPUs (AMD EPYC).", "PBEsol+U relaxation (20 atoms, 32 k-points, spin-polarised, 6 steps): 13 s on 16 vCPUs (AMD EPYC).", "PBEsol+U single point with band energies, 3 runs (20 atoms, 120 k-points, spin-polarised): from 18 s (bands at 6 k-points) to 38 s (bands at 58 k-points) on 16 vCPUs (AMD EPYC), summing to 88 s.", "PBEsol+U DFPT permittivity and Born charges with their ground state (20 atoms, 32 k-points, 128-point k-mesh for the field's response in a reduced basis, spin-polarised): 5.6 min on 16 vCPUs (AMD EPYC).", "phono3py and FourPhonon, phonon Boltzmann transport with three-phonon scattering and randomly sampled four-phonon processes, after a fit of force constants to given forces (20 atoms, 270 three-phonon q-points): 5.3 min on 16 vCPUs (AMD EPYC).", "Together these used 16 vCPU-hours."]}}